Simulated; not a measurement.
{"formula": "CoSeO3·2H2O", "space_group": "P2_1/c", "property": "magnetic ground state among collinear orders", "method": {"name": "r²SCAN+U (U = 2.3 eV on Co)", "program": "dft", "known_error": "On oxides and halides with a U in our tests, it told rightly whether a magnet has a net moment or is an antiferromagnet in 158 of 184, missed measured ordered moments by 0.3 μB on average, and gave an order to 10 of 11 that really have none. Its competing phases and elements may have used any of our builds. Put on one zero, their energies agreed within 0.13 meV per atom in nine of ten, but about one magnetic run in fifty ended in another state."}, "notes": ["The moments are spins alone, and a site's is that within a sphere whose radius is about 0.4 of its atom's shortest bond.", "A label such as O2 counts that element's sites, in the structure's order.", "In our tests on oxides, the gap in r²SCAN with a U missed measured ones by 0.5 eV on average, and was about as often too wide as too narrow."], "caution": "Some of these results are doubtful; see the notes after them.", "values": {"magnetic_order": "antiferromagnetic", "kind_of_order_is_decided_in_this_method": true, "net_moment_μB_per_formula_unit": 0.0, "site_moments_μB": {"Co": [2.62, -2.62], "O2": [0.05, -0.05]}, "list_of_orders": [{"order": "the ground state's order (spins opposed in none of the Co–Co pairs at 3.12 Å, none at 5.05 Å and all at 5.09 Å)", "energy_meV_per_magnetic_atom": -3.6}, {"order": "spins opposed in none of the Co–Co pairs at 3.12 Å, half at 5.05 Å and all at 5.09 Å", "energy_meV_per_magnetic_atom": -3.4}, {"order": "spins opposed in none of the Co–Co pairs at 3.12 Å, all at 5.05 Å and all at 5.09 Å", "energy_meV_per_magnetic_atom": -3.2}, {"order": "spins opposed in none of the Co–Co pairs at 3.12 Å, all at 5.05 Å and none at 5.09 Å", "energy_meV_per_magnetic_atom": -2.2}, {"order": "spins opposed in all of the Co–Co pairs at 3.12 Å, none at 5.05 Å and none at 5.09 Å", "energy_meV_per_magnetic_atom": -0.5}, {"order": "parallel spins", "energy_meV_per_magnetic_atom": 0}]}, "structure": {"cell": {"a": 6.511, "b": 8.72, "c": 9.29, "beta": 125.73}, "sites": [["Co", "4e", 0.1729, 0.1357, 0.0219], ["H", "4e", 0.0917, 0.1285, 0.6476], ["H", "4e", 0.3081, 0.0692, 0.629], ["H", "4e", 0.3057, 0.5173, 0.8009], ["H", "4e", 0.4344, 0.1462, 0.3775], ["Se", "4e", 0.2296, 0.656, 0.3372], ["O", "4e", 0.0841, 0.6694, 0.7649], ["O", "4e", 0.1412, 0.5963, 0.4706], ["O", "4e", 0.1662, 0.1396, 0.582], ["O", "4e", 0.4098, 0.0618, 0.2967], ["O", "4e", 0.4654, 0.2046, 0.0041]], "relaxed_in": "r²SCAN+U (U = 2.3 eV on Co)", "starting_structure": "a measured one from the Crystallography Open Database"}, "ground_state": {"method": "r²SCAN+U", "program": "dft", "energy_above_hull_meV_per_atom": 0}, "notes_on_the_results": {"notes": ["By their coarse meshes of k-points, the list's energies can be several meV off.", "Spins are parallel out to 5.05 Å, and opposed in all of the Co–Co pairs at 5.09 Å and in all at 5.71 Å. The spins form (100) layers 1.8 to 3.5 Å apart, two up and two down.", "This is the lowest state found from 14 collinear starts. The list's distances and energies, per Co, are from rougher runs with fewer k-points, on the structure relaxed from parallel spins. With the full k-points, and relaxed only where that promised a gain, this state lies 3.6 meV per Co below parallel spins. Relaxing this order promised next to no gain, so its structure is the one to which the parallel start relaxed. The list leaves out further states, from −1.2 up.", "The electrons with a U may settle in several states, and this is the lowest that a search found in this cell."]}}